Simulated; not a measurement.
{"formula": "C18H16O2", "space_group": "P2_1/c", "property": "refractive index and optical absorption", "method": {"name": "r²SCAN+rVV10 by independent particles, moved to HSE06's gap, without excitons, local fields, phonons or spin–orbit coupling", "program": "dft", "known_error": "In our tests on three crystals of molecules or rare-gas atoms the refractive index was 6 to 9% too high, partly because their relaxed cells are denser than the measured ones."}, "notes": ["Local fields, which are strong in a molecule or a molecular ion, would lower the index most along its bonds, and can halve the birefringence, though they hardly changed a carbonate's.", "The onsets rest on HSE06's gap, which is too narrow in such crystals, and leave out excitons, which lower a real edge and so take back much of that error, or reverse it. In our two tests, that gap lay 0.3 and 0.4 eV above the measured edge of absorption.", "Coordinates of k are in the reciprocal axes of the conventional cell.", "The remaining notes are on the crystal's structure and ground state.", "In a crystal of molecules, the gap in r²SCAN+rVV10 was typically 35 to 45% narrower than by G₀W₀ in our tests."], "caution": "Some of these results are doubtful; see the notes after them.", "values": {"refractive_index_at_long_wavelengths": 1.78, "electronic_permittivity": 3.18, "refractive_index_at_589_nm": 1.83, "refractive_index_at_589_nm_by_polarisation": {"at 21° from c": 1.75, "along b": 1.76, "at 36° from a": 1.96}, "birefringence_at_long_wavelengths": 0.197, "birefringence_at_589_nm": 0.217, "abbe_number": 25, "onset_of_direct_absorption_at_1_per_μm_eV": 3.82, "onset_above_band_gap_eV": 0.26, "onset_of_direct_absorption_at_10_per_μm_eV": 5.14, "direct_absorption_at_589_nm_per_μm": 0, "efficiency_of_an_ideal_solar_cell_0.5_μm_thick_by_direct_absorption_percent": 0.3}, "structure": {"cell": {"a": 6.023, "b": 12.646, "c": 8.518, "beta": 105.67}, "sites": [["C", "4e", 0.0551, 0.0201, 0.2588], ["C", "4e", 0.112, 0.6563, 0.5071], ["C", "4e", 0.1202, 0.1582, 0.0799], ["C", "4e", 0.15, 0.5685, 0.8769], ["C", "4e", 0.1803, 0.5264, 0.3175], ["C", "4e", 0.1973, 0.7148, 0.6667], ["C", "4e", 0.2026, 0.0914, 0.2125], ["C", "4e", 0.2632, 0.5943, 0.448], ["C", "4e", 0.3044, 0.6399, 0.8074], ["H", "4e", 0.0073, 0.6144, 0.8988], ["H", "4e", 0.054, 0.7575, 0.6931], ["H", "4e", 0.2388, 0.21, 0.0409], ["H", "4e", 0.257, 0.5373, 0.9922], ["H", "4e", 0.2969, 0.0263, 0.7782], ["H", "4e", 0.3323, 0.7287, 0.1613], ["H", "4e", 0.3854, 0.0905, 0.2752], ["H", "4e", 0.4461, 0.5954, 0.5098], ["O", "4e", 0.487, 0.1351, 0.6383]], "relaxed_in": "r²SCAN+rVV10", "starting_structure": "a measured one from the Crystallography Open Database"}, "ground_state": {"method": "r²SCAN+rVV10", "program": "dft", "energy_above_hull_meV_per_atom": 176, "magnetic_order": "none"}, "notes_on_the_results": {"notes": ["Every transition is moved up by 0.88 eV, which makes the least direct gap 3.58 eV, as in HSE06. That is also its band gap, to within 0.02 eV.", "The transition across r²SCAN+rVV10's least direct gap, at the zone-boundary point k = (0.5, 0, 0), is forbidden or nearly so: its Kane energy 2|p|²/m is under 0.01 eV. The first transition at that point whose mean Kane energy is 1 eV or more lies 1.58 eV higher.", "Some polarisation reaches 1 per μm at 3.73 eV, but from 4.17 to 4.32 eV none does, and only at 4.38 eV do they all. The first polarisation lies along b and the last at 13° from a, 90° apart. In between, the strongest absorption falls back to 0.11 per μm, at 4.28 eV.", "Up to 11 eV, the mean ε₂, smoothed by 0.1 eV, has 5 peaks, of which the lowest in energy and the most prominent are 0.43 at 4.6 eV, 4.9 at 5.8 eV, 4.7 at 6.1 eV and 1.4 at 9.3 eV.", "A weaker band lies below the main absorption, and the onset at 1 per μm may be either's."]}, "run_times": {"this_property": ["HSE06 single point with band energies (72 atoms, 18 k-points, bands at 7 k-points): 58 s on 32 vCPUs (Intel Xeon).", "r²SCAN+rVV10 single point with independent-particle optics (72 atoms, 36 k-points, 18-point k-mesh for the optics, 261 bands, k·p interpolation between the k-points): 49 s on 16 vCPUs (Intel Xeon).", "r²SCAN+rVV10 single point with independent-particle optics (72 atoms, 36 k-points, 1 k-point for the optics, 97 empty bands): 47 s on 16 vCPUs (Intel Xeon).", "Together these used 57 vCPU-minutes."]}}